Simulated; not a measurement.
{"formula": "PbMgNiO4", "space_group": "Imma", "property": "band gap", "method": {"name": "HSE06, without phonons or spin–orbit coupling, but for the values that name the coupling", "program": "dft", "known_error": "In our tests on 44 magnetic insulators of 3d metals, HSE06 missed the measured gap, mostly an edge of absorption, by 0.7 eV on average, and was usually too wide."}, "notes": ["Whether the gap is direct is judged in the zone of the magnetic cell, which is twice as large as the crystal's primitive cell and folds its bands.", "That is with the moments along c, and is only an estimate, since a magnet's band edges may be other states in the two methods.", "The remaining notes are on the crystal's structure and ground state.", "r²SCAN+U can choose the wrong magnetic order, or give one to a crystal that really has none."], "structure": {"cell": {"a": 6.146, "b": 6.424, "c": 8.651}, "sites": [["Pb", "4a", 0, 0, 0], ["Mg", "4e", 0, 0.25, 0.6319], ["Ni", "4c", 0.25, 0.25, 0.25], ["O", "8h", 0, 0.0203, 0.2453], ["O", "8i", 0.244, 0.25, 0.0087]], "relaxed_in": "r²SCAN+U (U = 2.4 eV on Ni)", "starting_structure": "a calculated one from the Alexandria database"}, "values": {"band_gap_eV": 1.95, "gap_type": "direct", "least_direct_gap_eV": 1.95, "band_gap_with_spin_orbit_eV": 1.97, "sizes_of_the_largest_moments_within_atomic_spheres_μB": {"Ni": 1.72}}, "ground_state": {"method": "r²SCAN+U", "program": "dft", "energy_above_hull_meV_per_atom": 40, "band_gap_eV": 1.0, "band_gap_with_spin_orbit_eV": 1.02, "magnetic_order": "antiferromagnetic"}, "notes_on_the_results": {"notes": ["The gap with spin–orbit coupling is HSE06's, plus the 0.02 eV that the coupling adds to the gap in r²SCAN+U on this structure."]}, "run_times": {"this_property": ["HSE06 single point with band energies (28 atoms, 24 k-points, bands at 3 k-points, spin-polarised): 34 s on 16 vCPUs (AMD EPYC)."]}}